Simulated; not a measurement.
{"formula": "NbMnP2", "space_group": "Pnma", "property": "magnetocrystalline anisotropy and orbital moments", "method": {"name": "r²SCAN with spin–orbit coupling, in the projected form, by second variation, summed by tetrahedra, without the spins' canting", "program": "dft", "known_error": "On 20 ferromagnetic metals in our tests, given their measured structures and orders, it had the measured easy direction for 16 and the anisotropy constant within a factor of two for 10, but another order can reverse its sign. r²SCAN has no unique form for spins that can tilt. On 60 random magnets with small cells, in the DFT code but with smearing, older PAW data and coarser k-meshes, the spin–orbit part in its multicollinear form, which we trust less, differed from the projected form's by a median of 21%, and had the other sign for 6."}, "notes": ["In the calculated order, spins are opposed in all of the Mn–Mn pairs at 2.78 Å and in none at 3.37 Å. The real crystal's pattern can be another.", "The anisotropy is for 0 K, and includes the dipolar energy. We haven't tested the orbital moments against measurements.", "An element's sites are numbered as they come in the structure.", "The remaining notes are on the crystal's structure and ground state.", "r²SCAN can give a metal moments that are too large, or that the real one lacks, and can choose the wrong order."], "caution": "Some of these results are doubtful; see the notes after them.", "structure": {"cell": {"a": 5.645, "b": 3.37, "c": 12.329}, "sites": [["Nb", "4c", -0.0013, 0.25, 0.1685], ["Mn", "4c", 0.009, 0.25, 0.4102], ["P", "4c", 0.1632, 0.25, 0.6965], ["P", "4c", 0.2045, 0.25, 0.961]], "relaxed_in": "r²SCAN", "starting_structure": "a calculated one from the Alexandria database"}, "values": {"anisotropy_constant_MJ_per_m3": 0.081, "anisotropy_energy_meV_per_magnetic_atom": 0.03, "easy_axis": "b", "hard_axis": "a", "direction_is_clear_of_the_k_point_error": true, "orbital_moments_μB": {"spins along b": {"Nb": -0.006, "Mn": 0.03}, "spins along c": {"Nb": -0.007, "Mn": 0.024}}}, "ground_state": {"method": "r²SCAN", "program": "dft", "energy_above_hull_meV_per_atom": 42, "magnetic_order": "antiferromagnetic"}, "notes_on_the_results": {"notes": ["Spin–orbit coupling is added to the collinear state by second variation. In r²SCAN the spin moments within atomic spheres are Nb ±0.05, Mn ±2.87, P1 ±0.04 μB.", "The easiest direction is b. Spins along c cost 0.0298 meV per magnetic atom more, and along a, the hardest, 0.1958. The barrier between the first two is K = 0.081 MJ/m³, to within about 0.025 from the k-points and how they are summed.", "In meV per magnetic atom, the energy along c less that along b is made of −0.005 from spin–orbit coupling in second variation with smearing, −0.016 from removing the smearing and +0.051 from the dipolar fields between the atoms (without a sample's shape). Half the change in each element's spin–orbit energy is Nb +0.081, Mn −0.064, P −0.020. That splits what two elements cause together equally between them, and would add up to the first part if second order were exact. The shares leave out what removing the smearing adds, so they are at best a rough guide to which element causes the anisotropy.", "Orbital moments are means over a site's atoms, projected on orthogonalised (Löwdin) atomic orbitals, in second variation, and positive where parallel to the atom's spin.", "The elements' parts nearly cancel, so second variation may be far off a self-consistent result.", "The dipolar part is summed over the spin density of the run without spin–orbit coupling. It leaves out each atom's field on itself, taking an atom to be all the points that lie nearest to it. With touching spheres as the atoms, it would be +0.050 meV per magnetic atom, in place of +0.051.", "In its projected form, r²SCAN sees the spin density only along the direction that is being tested, so a tilt of the spins away from that direction has no exchange field. Symmetry lets the spins cant when they lie along some of these directions. The projected form leaves out the energy of that canting, which can exceed the whole anisotropy, and reverse its sign.", "The finest k-mesh has 1,848 points. The directions' energies are summed on it by tetrahedra, which have no smearing but converge more slowly with the k-mesh. The density, the spin and orbital moments and the elements' shares have a Gaussian smearing of 0.1 eV. The PAW data and the cutoff, of 528 eV, are the defaults of the DFT code.", "The remaining notes are on the crystal's structure and ground state.", "Against the structure on which the magnetic orders were first compared, the lowest one's relaxation strains the crystal by up to 1.4% and shifts atoms by up to 0.09 Å."]}, "run_times": {"this_property": ["r²SCAN single point (16 atoms, 231 k-points, spin-polarised): 60 s on 8 vCPUs (Intel Xeon).", "NumPy and SciPy, dipolar sum over the spin density: 9 s on 8 vCPUs (Intel Xeon).", "r²SCAN single point with force-theorem magnetic anisotropy, continued from the converged state (16 atoms, 231 k-points, 1,848-point k-mesh for the non-self-consistent bands, spin-polarised): 8.3 min on 8 vCPUs (Intel Xeon).", "Together these used 76 vCPU-minutes."]}}